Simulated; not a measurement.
{"formula": "Li2BeF4", "space_group": "R-3", "property": "surface energy and band edges", "of": {"face": "(2 1 -3 1)", "termination": "Li, with Li at 0.11 Å and 3 F at 0.43 Å beneath it as cut"}, "method": {"name": "r²SCAN on a slab, with HSE06 for the band edges that are marked so", "program": "dft", "known_error": "In our tests on ten faces, ionisation energies were on average 0.4 eV off in HSE06 and 0.8 in r²SCAN, and up to 1.1 and 1.7 too low (MgO), and seven faces' affinities 0.3 and 0.4 eV off on average, and up to 0.9 and 1.2; the surface energy is untested."}, "notes": ["The band edges are the crystal's own, and leave out the face's states in the gap.", "The cut parts a slightly buckled plane of atoms, and a face that ends in the whole plane can have very different values.", "The cut breaks 13.9 Li–F (1.84 to 1.88 Å) bonds per nm², for the two new faces together.", "The slab is bare and stoichiometric. A learned potential (PET-OMat) chose its cut and starting positions, from which r²SCAN relaxed it, with its middle held. A reconstruction may have been missed.", "The remaining notes are on the crystal's structure and ground state.", "The gap of a halide in r²SCAN is typically 25 to 35% too narrow, by our tests."], "caution": "Some of these results are doubtful; see the notes after them.", "values": {"surface_energy_J_per_m2": 0.5, "ionisation_energy_eV": 9.16, "electron_affinity_eV": 0.57, "ionisation_energy_hse06_eV": 10.32, "electron_affinity_hse06_eV": 0.27, "filled_surface_states_above_valence_top_eV": 0.65, "tensile_surface_stress_averaged_over_directions_N_per_m": 0.2, "outer_atoms_move_out_from_slab_middle_A": {"Li": -0.76}}, "structure": {"cell": {"a": 13.257, "c": 8.856}, "sites": [["Li", "18f", 0.0168, 0.2078, 0.0851], ["Li", "18f", 0.0209, 0.2148, 0.4183], ["Be", "18f", 0.0157, 0.2122, 0.7504], ["F", "18f", 0.0057, 0.3237, 0.7512], ["F", "18f", 0.0762, 0.2046, 0.8963], ["F", "18f", 0.0827, 0.21, 0.6067], ["F", "18f", 0.1055, 0.2158, 0.2521]], "relaxed_in": "r²SCAN", "starting_structure": "a measured one from the Crystallography Open Database", "slab": {"atoms": 210, "thickness_A": 19.5, "surface_cell": {"a": 8.2, "b": 14.07, "gamma": 87.2}}}, "ground_state": {"method": "r²SCAN", "program": "dft", "energy_above_hull_meV_per_atom": 0, "magnetic_order": "none"}, "notes_on_the_results": {"notes": ["Relaxing moves Li atoms by up to 1.2 Å, so the values are of a face that has rearranged, and may no longer end as it was cut.", "The gap is wider than any in our tests, so the band edges may be off by more than in those."]}, "run_times": {"this_property": ["The learned potential PET-OMat, first guess at the structure, which DFT may not use (42 atoms): 12 s on 4 vCPUs (Intel Xeon).", "The learned potential PET-OMat, screening and relaxations of candidate slabs, 4 runs: from 2.7 min (at most 128 atoms, 1 face) to 12 min (at most 200 atoms, 5 faces) on 16 vCPUs (AMD EPYC), summing to 25 min.", "r²SCAN relaxation in a fixed cell, 7 runs (4 k-points, cell with vacuum): from 38 s (126 atoms, 5 steps) to 1.7 min (126 atoms, 9 steps) on 16 vCPUs (Intel Xeon), summing to 7.8 min.", "r²SCAN single point, 11 runs: from 17 s (42 atoms, 42 k-points) to 2.0 min (210 atoms, 6 k-points, cell with vacuum) on 16 vCPUs (Intel Xeon), summing to 8.0 min.", "r²SCAN single point, 2 runs (42 atoms, 36 k-points): 30 s each on 4 vCPUs (Intel Xeon).", "r²SCAN single point with band energies, 3 runs (cell with vacuum): from 96 s (126 atoms, 9 k-points, bands at 20 k-points) to 4.3 min (210 atoms, 6 k-points, bands at 17 k-points) on 16 vCPUs (Intel Xeon), summing to 7.8 min.", "r²SCAN single point with band energies (42 atoms, 3×3×3 k-mesh, bands at 1 k-point): 16 s on 4 vCPUs (Intel Xeon).", "HSE06 single point with band energies (42 atoms, 3×3×3 k-mesh, bands at 1 k-point): 37 s on 16 vCPUs (Intel Xeon).", "HSE06 single point, 3 runs (cell with vacuum): from 1.8 min (84 atoms, 4 k-points) to 2.4 min (126 atoms, 2 k-points) on 16 vCPUs (Intel Xeon), summing to 6.5 min.", "Together these used 15 vCPU-hours.", "These runs were for 4 cuts of its faces together."]}}